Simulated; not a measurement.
{"formula": "Y4MgCr3O12", "space_group": "P-1", "property": "electric field gradients and quadrupole couplings", "method": {"name": "r²SCAN+U (U = 1 eV on Cr)", "program": "dft", "known_error": "In our tests on 74 crystals, none a known magnet or with a U, 83 quadrupole couplings lay typically 10% from the measured ones, but small ones can be far off, and in four salts with nearly degenerate d orbitals Fe's Mössbauer splittings were mostly 1.6 to 3 times too large."}, "notes": ["The gradients are for atoms at rest. Vzz is the tensor's principal value of largest size. A coupling is the size of eQVzz/h, for the isotope's tabulated quadrupole moment Q (Stone, IAEA, INDC(NDS)-0833, 2021). A site's number counts its element's sites in the structure's order.", "The gradients are those of the magnetic state, whose order, uneven filling of the orbitals or slight distortion can give a site a gradient or an asymmetry that the structure's symmetry forbids. Where it makes a site's atoms differ, the largest is given. An NQR line leaves out the hyperfine field of that order, which would split it.", "The remaining notes are on the crystal's structure and ground state.", "In our tests on oxides, the gap in r²SCAN with a U missed measured ones by 0.5 eV on average, and was about as often too wide as too narrow.", "r²SCAN+U can choose the wrong magnetic order, or give one to a crystal that really has none."], "caution": "Some of these results are doubtful; see the notes after them.", "values": {"sites": {"Y1": {"Vzz_1e21_V_per_m2": -8.5, "asymmetry": 0.32}, "Y2": {"Vzz_1e21_V_per_m2": -7.34, "asymmetry": 0.48}, "Mg": {"Vzz_1e21_V_per_m2": -1.43, "asymmetry": 0.38, "Vzz_axis": "towards a neighbouring O", "isotope": "25Mg", "quadrupole_coupling_size_MHz": 6.87, "highest_NQR_line_MHz": 2.01}, "Cr1": {"Vzz_1e21_V_per_m2": -3.06, "asymmetry": 0.35, "isotope": "53Cr", "quadrupole_coupling_size_MHz": 11.1, "highest_NQR_line_MHz": 5.65}, "Cr2": {"Vzz_1e21_V_per_m2": -6.66, "asymmetry": 0.36, "isotope": "53Cr", "quadrupole_coupling_size_MHz": 24.2, "highest_NQR_line_MHz": 12.3}, "Cr3": {"Vzz_1e21_V_per_m2": 0.97, "asymmetry": 0.77, "isotope": "53Cr", "quadrupole_coupling_size_MHz": 3.51, "highest_NQR_line_MHz": 1.92}, "O1": {"Vzz_1e21_V_per_m2": 2.85, "asymmetry": 0.41, "isotope": "17O", "quadrupole_coupling_size_MHz": 1.76, "highest_NQR_line_MHz": 0.513}, "O2": {"Vzz_1e21_V_per_m2": 4.78, "asymmetry": 0.47, "isotope": "17O", "quadrupole_coupling_size_MHz": 2.96, "highest_NQR_line_MHz": 0.855}, "O3": {"Vzz_1e21_V_per_m2": -3.22, "asymmetry": 0.81, "isotope": "17O", "quadrupole_coupling_size_MHz": 1.99, "highest_NQR_line_MHz": 0.543}, "O4": {"Vzz_1e21_V_per_m2": 4.64, "asymmetry": 0.45, "isotope": "17O", "quadrupole_coupling_size_MHz": 2.87, "highest_NQR_line_MHz": 0.832}, "O5": {"Vzz_1e21_V_per_m2": -4.56, "asymmetry": 0.56, "isotope": "17O", "quadrupole_coupling_size_MHz": 2.82, "highest_NQR_line_MHz": 0.803}, "O6": {"Vzz_1e21_V_per_m2": 5.82, "asymmetry": 0.18, "isotope": "17O", "quadrupole_coupling_size_MHz": 3.6, "highest_NQR_line_MHz": 1.07}}}, "structure": {"cell": {"a": 5.24, "b": 5.526, "c": 7.577, "alpha": 90.12, "beta": 90.12, "gamma": 90.16}, "sites": [["Y", "2i", 0.0182, 0.43, 0.749], ["Y", "2i", 0.4871, 0.9353, 0.7478], ["Mg", "1a", 0, 0, 0], ["Cr", "1b", 0, 0, 0.5], ["Cr", "1e", 0.5, 0.5, 0], ["Cr", "1h", 0.5, 0.5, 0.5], ["O", "2i", 0.1045, 0.9627, 0.253], ["O", "2i", 0.1939, 0.6968, 0.5553], ["O", "2i", 0.2066, 0.6843, 0.9479], ["O", "2i", 0.3083, 0.1983, 0.5537], ["O", "2i", 0.3197, 0.209, 0.9453], ["O", "2i", 0.3925, 0.4625, 0.2487]], "relaxed_in": "r²SCAN+U (U = 1 eV on Cr)", "starting_structure": "a guess, made by putting other elements into another crystal's structure, and relaxing or resizing it with learned potentials"}, "ground_state": {"method": "r²SCAN+U", "program": "dft", "energy_above_hull_meV_per_atom": 5, "magnetic_order": "ferrimagnetic"}, "notes_on_the_results": {"notes": ["Where the asymmetry is near 1, Vzz's sign and axis say little.", "The remaining notes are on the crystal's structure and ground state.", "The electrons with a U may settle in several states, and this is the lowest that a search found in this cell."]}, "run_times": {"this_property": ["r²SCAN+U single point with electric field gradients (20 atoms, 400 k-points, spin-polarised): 1.9 min on 16 vCPUs (AMD EPYC)."]}}